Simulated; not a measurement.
{"formula": "Cd4TeSeS2", "space_group": "I-42m", "property": "surface energy and band edges", "of": {"face": "(1 0 2)", "termination": "Cd, with Cd2TeSeS2 at 0.14 Å beneath it as cut"}, "method": {"name": "r²SCAN+rVV10 on a slab, with HSE06 for the band edges that are marked so", "program": "dft", "known_error": "In our tests on ten faces, ionisation energies were on average 0.4 eV off in HSE06 and 0.8 in r²SCAN, and up to 1.1 and 1.7 too low (MgO), and seven faces' affinities 0.3 and 0.4 eV off on average, and up to 0.9 and 1.2; the surface energy is untested."}, "notes": ["The cut breaks 3.8 Cd–S (2.56 Å), 1.9 Cd–Se (2.63 Å) and 1.9 Cd–Te (2.78 Å) bonds per nm², for the two new faces together.", "The slab is bare and stoichiometric. A learned potential (PET-OMat) chose its cut and starting positions, from which r²SCAN+rVV10 relaxed it, with its middle held. A reconstruction may have been missed.", "The remaining notes are on the crystal's structure and ground state.", "Without spin–orbit coupling, a narrow gap in r²SCAN+rVV10 of a compound of Sb, Te, Hg or Tl can be too wide as well as too narrow.", "With spin–orbit coupling a gap in r²SCAN+rVV10 is usually too narrow, so it needn't be nearer the real one than the gap without."], "structure": {"cell": {"a": 6.09, "c": 12.104}, "sites": [["Cd", "8i", 0.2392, 0.2392, 0.3644], ["Te", "2a", 0, 0, 0], ["Se", "2b", 0, 0, 0.5], ["S", "4d", 0, 0.5, 0.25]], "relaxed_in": "r²SCAN+rVV10", "starting_structure": "a calculated one from the Alexandria database", "slab": {"atoms": 64, "thickness_A": 17.2, "surface_cell": {"a": 6.09, "b": 17.17, "gamma": 90.0}}}, "values": {"surface_energy_J_per_m2": 0.46, "ionisation_energy_eV": 5.91, "electron_affinity_eV": 4.82, "ionisation_energy_hse06_eV": 6.19, "electron_affinity_hse06_eV": 4.6, "gap_at_face_eV": 1.09, "tensile_surface_stress_averaged_over_directions_N_per_m": 0.3, "outer_atoms_move_out_from_slab_middle_A": {"Cd": -0.57}}, "ground_state": {"method": "r²SCAN+rVV10", "program": "dft", "energy_above_hull_meV_per_atom": 24, "magnetic_order": "none"}, "notes_on_the_results": {"notes": ["The values leave out spin–orbit coupling, which takes the crystal's gap from 1.09 to 0.95 eV, and can move both band edges."]}, "run_times": {"this_property": ["The learned potential PET-OMat, first guess at the structure, which DFT may not use (8 atoms): 20 s on 4 vCPUs (AMD EPYC).", "The learned potential PET-OMat, screening and relaxations of candidate slabs, 3 runs (at most 128 atoms): from 57 s (1 face) to 4.0 min (13 faces) on 16 vCPUs, summing to 6.7 min.", "r²SCAN+rVV10 relaxation in a fixed cell, 4 runs (cell with vacuum): from 43 s (24 atoms, 9 k-points, 4 steps) to 5.0 min (40 atoms, 9 k-points, 5 steps) on 4 vCPUs, summing to 12 min.", "r²SCAN+rVV10 relaxation in a fixed cell, 2 runs (9 k-points, cell with vacuum): 31 s (24 atoms, 6 steps) and 45 s (32 atoms, 5 steps) on 16 vCPUs (AMD EPYC).", "r²SCAN+rVV10 single point, 12 runs: from 7 s (8 atoms, 54 k-points) to 3.3 min (64 atoms, 8 k-points, cell with vacuum) on 4 vCPUs, summing to 13 min.", "r²SCAN+rVV10 single point, 2 runs (16 k-points, cell with vacuum): 26 s (32 atoms) and 29 s (24 atoms) on 16 vCPUs (AMD EPYC).", "r²SCAN+rVV10 single point with band energies, 3 runs (cell with vacuum): from 45 s (32 atoms, 16 k-points, bands at 13 k-points) to 3.5 min (64 atoms, 8 k-points, bands at 14 k-points) on 16 vCPUs (AMD EPYC), summing to 5.5 min.", "r²SCAN+rVV10 single point with band energies, 2 runs (8 atoms, bands at 1 k-point): 3 s (32 k-points) and 13 s (75 k-points) on 4 vCPUs (AMD EPYC).", "HSE06 single point (8 atoms, 75 k-points): 25 s on 16 vCPUs (AMD EPYC).", "HSE06 single point, 3 runs (cell with vacuum): from 4.6 min (24 atoms, 4 k-points) to 81 min (40 atoms, 2 k-points) on 16 vCPUs (AMD EPYC), summing to 92 min.", "Together these used 30 vCPU-hours.", "These runs were for 3 cuts of its faces together."]}}